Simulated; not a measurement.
{"step": "Ir(MeCp)(cod)* → Ir(cyclo[C(CH2)CHCHCHCH])(cod)* + H*", "covered_by": "NH*, 14 in the cell, or 7.7 a nm²", "abbreviations": {"MeCp": "methylcyclopentadienyl, C6H7", "cod": "1,5-cyclooctadiene, C8H12"}, "face": "Ir(211)", "about": "Part of a network of reactions for the thermal atomic layer deposition of Ir on itself. The slab was cut from the crystal at rev-vdW-DF2's lattice (a = 3.859 Å), and is 8.5 Å thick, with its lowest 50% of atoms held. It has (111) terraces three atoms wide, between (100) steps. In rev-vdW-DF2's tests of this slab with Cl, CO and an adatom, a finer k-mesh than the energies' moved an energy of adsorption by up to 0.008 eV (0.4%), a wider cell (where the site was the same) by 0.009 eV (0.5%), and more held layers by 0.02 eV (1.2%), where the percentages are of those energies' mean size.", "method": "Plane-wave PAW DFT in our DFT code. rev-vdW-DF2 made the structures and vibrations, from starts that learned potentials proposed, and r²SCAN+rVV10, optB88-vdW and RPBE are single points on those structures. optB88-vdW is close kin to rev-vdW-DF2, so their agreement shows little. RPBE has no dispersion, so it binds large fragments too weakly, to the slab and to each other. A star marks what is adsorbed. Energies are electronic, with no zero-point energy unless they say so. PET-MAD ran with D3 dispersion. The slab is Ir120, with its lowest 60 atoms held, in a cell of 1.82 nm² by 30 Å, with a dipole correction. Its k-mesh is 2×2 shifted for structures and 2×2 shifted for energies, which are extrapolated from a Gaussian smearing of 0.2 eV. Each energy had a search for lower electronic states. rev-vdW-DF2's also tested for a magnet, and the other methods have spin only where it found one. In a bond or a structure the slab's atoms are marked (s) and the layer's (l), and z is from the slab's highest atom under the layer alone. Atoms count as bonded within 1.22 times the sum of their covalent radii plus 0.1 Å, and hollows of different stacking aren't told apart. Wavenumbers are with the slab held still, so by the reduced mass the stretch of a bond to one of its atoms is too low, by up to about half where that atom is much the lighter. The layer is held still too, so the stretch of a heavy atom's bond to one of its light atoms can be several times too low. The layer's copies are spectators, and whatever the equation names is added to them. Every structure has that same count, which stay whole on the slab but are arranged anew, and its energy is taken against the layer alone, as its own search arranged it, which needn't be the lowest way. What is added can squeeze the spectators into the rest of a small cell, which can cost more than on a wide face at this coverage. Only a metal atom that is added, bare or in a complex, may bond to spectators, and not if one of its ligands is their like. Any other bond to one counts as another species, and so as another step. Whether such a layer would form, or last at a process's temperature, isn't tested here. Each reactant and product is at its lowest found, in a cell of its own with the whole layer. But Ir(MeCp)(cod)* was sought by landing the free molecule, so a lower form may lie behind a barrier. A path may pass through such a form, and the values still count from the given one.", "the_layer_alone_in_rev-vdW-DF2": {"copies_by_their_bonds": {"N to 2 Ir": 7, "N to 3 Ir": 7}}, "search": "The learned potential PET-MAD began 18 scans and 40 guesses with the bonds half made, tried tops in 64 further arrangements of the spectators, and refined the lowest. DFT tried 2 of its lowest paths, and a lower one may exist. Moves between sites, of the spectators too, are taken to be faster than the step.", "known_errors": ["Against 15 barriers of small molecules on Ru, Rh, Ir and NiAl, derived from measurements (three are those of functionals that match molecular beams, one of them RPBE), the mean absolute error was 0.41 eV (46% of the mean size) in rev-vdW-DF2, 0.50 (55%) in r²SCAN+rVV10, 0.35 (39%) in optB88-vdW and 0.16 (18%) in RPBE. On average rev-vdW-DF2 put the 7 from the gas 0.56 eV (77%) too low, the 5 splittings on the surface 0.29 eV (31%) too low and the 3 recombinations 0.28 eV (22%) too high. In rev-vdW-DF2, 29 differences between them of over 0.2 eV (0.87 on average) were 58% off, and 86% had the right sign. So rev-vdW-DF2 missed our pass mark (0.2 eV and 25%, with differences under 50% off and 85% right in sign). RPBE met it. Trends between faces are barely tested. No measured case had a halogen, a precursor or a large ligand, or was on Mo or a silicide.", "In all 26 whole reactions that were checked against tabulated enthalpies (of metal halides, carbonyls and RuO₄), all four methods put the way from the gaseous precursor to the film too far uphill, by a mean 1.6 to 1.9 eV a molecule (47% to 57% of the mean size). Their spread doesn't show this error, and how it's shared among the steps is unknown.", "That check is of clean faces. Among spectators only two values were checked, water's binding among O on Ru and CO's barrier to burning among O on Rh (with 0.44 of a layer, against the measured 0.5), and the mean absolute error was 0.18 eV (20% of the mean size) in rev-vdW-DF2, 0.33 (37%) in r²SCAN+rVV10, 0.18 (21%) in optB88-vdW and 0.27 (30%) in RPBE. These are too few for a pass.", "A lower arrangement may exist. A fragment that is no step's reactant has seldom had such a start.", "Of 161 random states and tops on covered faces, a search twice as long from another seed found one lower by over 0.1 eV for 29 (18%), by 1.12 eV at most, and only a higher one for 25. It found one for 1 of the 2 that had none.", "In 14 random cases with no spin in the narrower cells, VASP's r²SCAN+rVV10 gave the saddles' heights over their two ends within 0.008 eV of this program's on average (1.0% of their mean size), and 0.04 eV at worst."], "outcome": "The top is a saddle that was converged on DFT's forces, with a negative curvature along its mode. DFT relaxations from its two sides gave the structures before and after it. Those could stop at 0.05 eV/Å, so either may be a shelf and no true minimum.", "top_above_the_reactants_eV": {"covered": {"rev-vdW-DF2": 1.46, "r²SCAN+rVV10": 1.39, "optB88-vdW": 1.53, "RPBE": 1.46, "range": "0.14 eV, 10% of their mean size (0.14 eV without RPBE)"}, "clean": {"rev-vdW-DF2": 0.5, "r²SCAN+rVV10": 0.44, "optB88-vdW": 0.66, "RPBE": 0.62}}, "top_above_the_free_molecule_eV": {"covered": {"rev-vdW-DF2": 0.46, "r²SCAN+rVV10": 0.12, "optB88-vdW": 0.27, "RPBE": 1.94, "range": "1.82 eV, 261% of their mean size (0.34 eV without RPBE)", "signs": "agree"}, "clean": {"rev-vdW-DF2": -3.87, "r²SCAN+rVV10": -4.63, "optB88-vdW": -3.58, "RPBE": -0.51}}, "rise_of_the_top_from_the_clean_face_eV": {"rev-vdW-DF2": 4.33, "r²SCAN+rVV10": 4.75, "optB88-vdW": 3.86, "RPBE": 2.45, "range": "2.30 eV, 60% of their mean size (0.89 eV without RPBE)", "signs": "agree"}, "rates": {"about": "By transition-state theory, at kT/h over the highest in free energy of the top and the two sides, with no tunnelling, diffusion or count of equivalent paths. Where two fragments meet, a constant is per site, and is to be multiplied by both coverages. The adsorbate's atoms vibrate harmonically on a rigid slab, with imaginary modes and those under 50 cm⁻¹ raised to that, which understates the entropy of what is loosely bound. They leave out the layer's own vibrations and the entropy of its arrangements. The products apart have no energy here, so no rise to them is counted.", "°C": [200, 300, 400], "forward": {"rev-vdW-DF2_zero_point_change_to_the_top_eV": -0.21, "rev-vdW-DF2_prefactor_over_the_top_at_300_°C_per_s": "2.1e+12", "log10_rate_constant_per_s": {"rev-vdW-DF2": [-1.1, 1.3, 3.0], "r²SCAN+rVV10": [-0.3, 2.0, 3.6], "optB88-vdW": [-1.8, 0.7, 2.5], "RPBE": [-1.0, 1.4, 3.1], "range": [1.5, 1.3, 1.1], "range_without_RPBE": [1.5, 1.3, 1.1]}}, "from_the_gas": {"about": "Of an ideal gas that is trapped at every collision, and then either leaves or takes this step, on 15 sites a nm². It assumes a free way to where the path begins, which may be a ready hole in the layer, so the real chance may be orders of magnitude lower.", "collisions_per_site_and_s_at_10_Pa": [4100.0, 3800.0, 3500.0], "log10_chance_per_collision_if_the_way_in_is_free": {"rev-vdW-DF2": [-8.9, -8.1, -7.6], "r²SCAN+rVV10": [-5.3, -5.2, -5.1], "optB88-vdW": [-6.9, -6.5, -6.2], "RPBE": [-24.6, -21.2, -18.7], "range": [19.3, 16.0, 13.6], "range_without_RPBE": [3.6, 2.9, 2.5]}}}, "in_rev-vdW-DF2": {"apart": {"Ir(MeCp)(cod)*": "it lies clear of the slab"}, "along_the_path": {"before": {"eV_against_the_top_on_the_structures_mesh": -1.35, "parting_C2–H4_Å": 1.1, "bonded": "it lies clear of the slab"}, "top": {"eV_against_the_top_on_the_structures_mesh": 0.0, "parting_C2–H4_Å": 1.92, "bonded": "H to 1 Ir"}, "after": {"eV_against_the_top_on_the_structures_mesh": -0.13, "parting_C2–H4_Å": 3.03, "bonded": "H to 2 Ir"}}, "at_the_top": {"bonds_to_the_slab_Å": {"H4–Ir(s)": [1.72]}, "own_bonds_Å": {"Ir1–C6": 2.41, "C2–C6": 1.41, "Ir1–C7": 2.26, "C6–C7": 1.46, "Ir1–C9": 2.23, "C7–C9": 1.43, "Ir1–C11": 2.19, "C9–C11": 1.45, "Ir1–C13": 2.31, "C6–C13": 1.44, "C11–C13": 1.44, "Ir1–C15": 2.14, "Ir1–C17": 2.13, "C15–C17": 1.44, "C17–C19": 1.52, "C19–C22": 1.54, "Ir1–C25": 2.12, "C22–C25": 1.53, "Ir1–C27": 2.11, "C25–C27": 1.44, "C27–C29": 1.52, "C15–C32": 1.53, "C29–C32": 1.54}, "bader_charge_e": -0.14, "bader_charges_e": {"Ir1": 0.52, "C2": -0.07, "C6": -0.05, "C7": -0.15, "C9": -0.12, "C11": -0.13, "C13": -0.11, "C15": -0.1, "C17": -0.1, "C19": 0.06, "C22": 0.06, "C25": -0.1, "C27": -0.07, "C29": 0.06, "C32": 0.05}, "work_function_eV": {"the_layer_alone": 3.64, "with_it": 3.66}, "moment_of_the_cell_μB": 0.58, "wavenumbers_cm-1": "543i 29 33 48 56 62 70 86 110 144 168 176 240 257 265 301 309 328 354 389 392 416 482 491 502 519 568 592 600 629 665 681 692 718 759 775 780 800 808 819 826 853 867 878 884 895 913 956 960 970 986 992 996 1007 1025 1032 1061 1077 1140 1156 1168 1190 1214 1218 1226 1234 1264 1280 1283 1307 1310 1310 1331 1340 1352 1367 1395 1407 1413 1428 1432 1443 1456 1467 2887 2892 2941 2945 2949 2951 2957 2976 2982 2989 3010 3019 3030 3073 3117 3127 3133 3137", "to_the_nearest_spectators_Å": ["H16–H(l) 2.09", "H5–H(l) 2.15", "H16–H(l) 2.18"], "structure_Å": "Ir1 0.00 0.00 4.60; C2 -2.46 1.17 2.46; H3 -1.98 1.70 1.64; H4 -3.65 0.63 1.05; H5 -3.26 1.68 3.01; C6 -1.85 0.05 3.05; C7 -0.68 -0.67 2.55; H8 -0.20 -0.46 1.60; C9 -0.43 -1.81 3.38; H10 0.30 -2.59 3.20; C11 -1.34 -1.73 4.50; H12 -1.42 -2.45 5.31; C13 -2.21 -0.59 4.29; H14 -3.02 -0.29 4.95; C15 1.73 1.21 4.25; H16 2.05 1.19 3.20; C17 0.60 2.04 4.55; H18 0.12 2.56 3.71; C19 0.40 2.76 5.88; H20 1.08 3.63 5.96; H21 -0.62 3.17 5.88; C22 0.56 1.80 7.07; H23 1.60 1.83 7.46; H24 -0.07 2.14 7.90; C25 0.19 0.37 6.68; H26 -0.68 -0.03 7.22; C27 1.17 -0.60 6.25; H28 0.97 -1.64 6.52; C29 2.64 -0.29 6.08; H30 3.14 -0.21 7.07; H31 3.10 -1.15 5.57; C32 2.87 0.98 5.24; H33 3.82 0.88 4.68; H34 2.99 1.86 5.88; Ir(s) -4.12 -0.59 -0.06; H(l) 0.56 1.66 1.82; H(l) -4.25 3.37 2.11; H(l) 2.30 -0.74 2.21"}}, "notes": ["Ir(MeCp)(cod)* is bound differently on the clean face (Ir to 4 Ir; C to 1 Ir (×6)), so the two faces' values are of unlike states.", "The two faces' tops are bound in unlike ways, so their difference includes a change of path.", "In RPBE the reactant lies above the free molecule at this structure, so barriers and rates from that state mean little there."], "notes_on_the_results": {"doubts": ["Ir(MeCp)(cod)* on the clean face has a ring that lies on the slab, and holds its Ir by only one carbon, so it's well on the way to splitting."]}, "run_times": ["a search for a fragment's layers with the learned potential PET-MAD (200 atoms): 4,865 s on 16 vCPUs (AMD EPYC).", "anneals by molecular dynamics, and relaxations with a learned potential, and not DFT (148 atoms): 34 s on one shared H100.", "relaxations with a learned potential, and not DFT (148 atoms): 1 s on one shared H100.", "rev-vdW-DF2 relaxation of a slab in our DFT code, 4 runs (148 atoms): 391 to 1,111 s each on 16 vCPUs (AMD EPYC, Intel Xeon).", "rev-vdW-DF2 single point on a slab in our DFT code, with a search for lower electronic states, 4 runs (148 to 182 atoms): 142 to 1,138 s each on 16 vCPUs (AMD EPYC, Intel Xeon).", "a search for a fragment's poses with the learned potential PET-MAD (154 atoms): 2,899 s on 16 vCPUs (Intel Xeon).", "a search for a step's saddles with the learned potential PET-MAD, 2 runs (154 to 182 atoms): 2,458 to 3,682 s each on 16 vCPUs (AMD EPYC, Intel Xeon).", "a search for a fragment's poses among spectators with the learned potential PET-MAD (182 atoms): 4,275 s on 16 vCPUs (Intel Xeon).", "rev-vdW-DF2 search for a saddle and its ends in our DFT code, with the learned potential PET-MAD choosing the steps (182 atoms): 11,988 s on 16 vCPUs (Intel Xeon).", "r²SCAN+rVV10 single point on a slab in our DFT code, with a search for lower electronic states, 2 runs (148 to 182 atoms): 290 to 1,613 s each on 16 vCPUs (AMD EPYC, Intel Xeon).", "optB88-vdW single point on a slab in our DFT code, with a search for lower electronic states, 2 runs (148 to 182 atoms): 159 to 807 s each on 16 vCPUs (AMD EPYC, Intel Xeon).", "RPBE single point on a slab in our DFT code, with a search for lower electronic states, 2 runs (148 to 182 atoms): 105 to 794 s each on 16 vCPUs (Intel Xeon).", "rev-vdW-DF2 force constants of an adsorbate by finite differences in our DFT code, 6 runs (182 atoms): 4,313 to 12,599 s each on 16 vCPUs (AMD EPYC, Intel Xeon)."]}